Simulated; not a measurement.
{"formula": "Sr2NiReO6", "space_group": "I4/m", "property": "surface energy and work function", "of": {"face": "(1 0 1)", "terminations": ["Ni, with O at 1.01 Å beneath it as cut", "O, with SrO at 0.14 Å beneath it as cut"]}, "method": {"name": "r²SCAN on a slab", "program": "dft", "known_error": "In our r²SCAN tests on four faces of Fe and Ni, work functions were 0.25 to 1.0 eV too low, and Fe's mean surface energy matched measurement; other magnets' are untested."}, "notes": ["The surface stress is rough: in our test on one face of a metal, it went from 0.8 to 1.9 N/m with the mesh and the thickness.", "The moments are sizes, for each element's outermost atoms, however deep those lie. Each is within a sphere whose radius is about 0.4 of its atom's shortest bond, so a change in that bond at the face changes the value by that alone.", "The cut breaks 22.4 Sr–O (2.60 to 3.00 Å) and 11.2 Ni–O (2.02 to 2.06 Å) bonds per nm², for the two new faces together.", "The slab's two sides differ, so its energy and stress are their means, and any pair of numbers is in the order of the terminations.", "In r²SCAN+U (U = 2.4 eV on Ni) the crystal is a metal. Here it's relaxed and cut without the U, since our slabs can't be started from the orbitals that it fills with one. The slab's d or f electrons may still have settled in other orbitals than the crystal's, which isn't checked directly.", "The slab's atoms weren't shaken in DFT, so any distortion that orders the orbitals at the face may have been missed. In our tests with a U on six faces whose ions have a choice of orbitals, shaking lowered two surface energies, by 12 and 23%.", "The slab is bare and stoichiometric. A learned potential (PET-OMat) chose its cut and starting positions, from which r²SCAN relaxed it, with its middle held. A reconstruction may have been missed, and no other thickness was tried.", "The values leave out spin–orbit coupling.", "The remaining notes are on the crystal's structure and ground state.", "Without a U, r²SCAN can turn an insulating oxide or halide with moments into a metal.", "The magnetic orders were compared without spin–orbit coupling, which is strong on Re, and can change which is lowest.", "r²SCAN can give a metal moments that are too large, or that the real one lacks, and can choose the wrong order."], "caution": "Some of these results are doubtful; see the notes after them.", "values": {"mean_surface_energy_J_per_m2": 0.93, "work_function_eV": [3.2, 2.91], "mean_tensile_surface_stress_averaged_over_directions_N_per_m": -1.3, "outer_atoms_move_out_from_slab_middle_A": [{"Ni": -0.56}, {"O": -0.11}], "moment_within_spheres_of_topmost_atoms_μB": [{"Ni": 1.08, "Re": 0.57}, {"Ni": 1.66, "Re": 0.02}], "their_moment_within_spheres_in_the_crystal_μB": [{"Ni": 1.68, "Re": 0.45}, {"Ni": 1.68, "Re": 0.45}]}, "structure": {"cell": {"a": 5.502, "c": 8.001}, "sites": [["Sr", "4d", 0, 0.5, 0.25], ["Ni", "2a", 0, 0, 0], ["Re", "2b", 0, 0, 0.5], ["O", "4e", 0, 0, 0.2571], ["O", "8h", 0.2228, 0.2935, 0]], "relaxed_in": "r²SCAN", "starting_structure": "a measured one from the Crystallography Open Database", "slab": {"atoms": 60, "thickness_A": 13.6, "surface_cell": {"a": 5.59, "b": 9.57, "gamma": 90.6}}}, "ground_state": {"method": "r²SCAN", "program": "dft", "energy_above_hull_meV_per_atom": 8, "magnetic_order": "ferromagnetic", "kind_of_order_is_decided_in_this_method": false}, "notes_on_the_results": {"notes": ["The slab was started in the crystal's magnetic order, and no other was tried, but the spins of some Re atoms near a face turned over.", "Another cut of this face gives 0.9 J/m².", "The remaining notes are on the crystal's structure and ground state.", "The magnetic order is undecided, since the lowest states are too close to rank with confidence.", "A distortion to a lower symmetry strains the crystal by up to 0.6% and shifts atoms by up to 0.01 Å, which is averaged out in the structure that is given."]}, "run_times": {"this_property": ["The learned potential PET-OMat, first guess at the structure, which DFT may not use (20 atoms): 8 s on 4 vCPUs (AMD EPYC).", "The learned potential PET-OMat, screening and relaxations of candidate slabs, 4 runs: from 1.9 min (at most 96 atoms, 1 face) to 9.4 min (at most 157 atoms, 6 faces) on 16 vCPUs (AMD EPYC), summing to 19 min.", "r²SCAN relaxation in a fixed cell, 4 runs (spin-polarised, cell with vacuum): from 22 min (40 atoms, 49 k-points, 8 steps) to 75 min (60 atoms, 28 k-points, 13 steps) on 16 vCPUs, summing to 3.4 h.", "r²SCAN relaxation in a fixed cell, 2 runs (spin-polarised, cell with vacuum): 25 min (60 atoms, 25 k-points, 9 steps) and 89 min (40 atoms, 49 k-points, 12 steps) on 32 vCPUs (AMD EPYC).", "r²SCAN single point, 9 runs (spin-polarised): from 5.3 min (20 atoms, 900 k-points) to 44 min (60 atoms, 60 k-points, cell with vacuum) on 16 vCPUs, summing to 2.4 h.", "r²SCAN single point with band energies (60 atoms, 60 k-points, bands at 22 k-points, spin-polarised, cell with vacuum): 28 min on 16 vCPUs (Intel Xeon).", "r²SCAN relaxation in a fixed cell, with its SCF unconverged (40 atoms, 49 k-points, spin-polarised, cell with vacuum, 5 steps): 37 min on 16 vCPUs (AMD EPYC).", "Together these used 176 vCPU-hours.", "These runs were for 6 cuts of its faces together."]}}